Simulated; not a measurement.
{"formula": "BaSr2Ga2Ge2", "space_group": "Immm", "property": "orbital make-up of the electronic states", "method": {"name": "r²SCAN, with Löwdin's projections of the states", "program": "our DFT code", "known_error": "In our tests on 61 crystals, our DFT code and VASP agreed within 0.05 eV on a centre and 1 point on a share nine times in ten, but another choice of orbitals often changes a share by 10 to 60% of itself, and typically moves a centre by 0.1 eV, or by 0.3 for an early metal's d and 0.7 for a metal's p."}, "notes": ["Our DFT code projects the states on free atoms' orbitals, made orthogonal by Löwdin's method, and our own script averages over energy, so counts and shares are approximate.", "A shell's centre is the mean energy of the middle 80% of its filled states, over all its element's atoms, and its marks are the means around their 10% and 90% points. Its count includes its share of the bonds, so a formally empty shell has one too.", "Energies are from the Fermi level, and states are counted down to −17 eV. A shell may have gaps between its marks, so its centre is a mean and needn't be a level. Weight in a distant band can pull a mark far out, and the centre too.", "Densities of states are of both spins, and are converged to about 5%, except beside narrow peaks and in dips. Those at the Fermi level are averaged over about 0.1 eV, so beside a steep edge they take in its tail.", "The rest of the states lies in shells that aren't named, such as most elements' outer s, or in no orbital, as between the atoms. Most metals' empty p shells aren't projected on, so their neighbours' counts and shares take in part of that weight.", "The empty d shells of Ba and Sr are projected on for the shares, and not for the counts.", "The d shells of Ba and Sr are wide enough to take in part of the neighbours' states, so their weight at the Fermi level can be too high.", "These states are calculated without spin–orbit coupling, which would split Ba 5p."], "structure": {"cell": {"a": 4.263, "b": 4.955, "c": 19.05}, "sites": [["Ba", "2a", 0, 0, 0], ["Sr", "4j", 0.5, 0, 0.1833], ["Ga", "4i", 0, 0, 0.4344], ["Ge", "4j", 0.5, 0, 0.3589]], "relaxed_in": "r²SCAN", "starting_structure": "a calculated one, made by putting other elements into a structure from the Materials Project or the Crystallography Open Database and relaxing it with the learned potential PET-OMat"}, "values": {"filled_shells": {"Ba 5p": {"electrons_per_atom": 6.0, "centre_eV": -13.53, "lower_mark_eV": -13.7, "upper_mark_eV": -12.7}, "Ga 4s": {"electrons_per_atom": 1.2, "centre_eV": -6.52, "lower_mark_eV": -9.3, "upper_mark_eV": -3.4}, "Ga 4p": {"electrons_per_atom": 2.5, "centre_eV": -2.61, "lower_mark_eV": -8.5, "upper_mark_eV": -0.4}, "Ge 4s": {"electrons_per_atom": 1.5, "centre_eV": -8.15, "lower_mark_eV": -9.3, "upper_mark_eV": -4.5}, "Ge 4p": {"electrons_per_atom": 3.7, "centre_eV": -1.87, "lower_mark_eV": -4.6, "upper_mark_eV": -0.8}}, "states_at_the_fermi_level_per_eV_per_atom": 0.27, "mean_states_per_eV_per_atom_in_ranges_from_the_fermi_level": {"−1.5 to 0 eV": 0.58, "−0.3 to 0 eV": 0.3, "0 to 0.3 eV": 0.23, "0 to 1.5 eV": 0.47}, "shares_at_the_fermi_level_percent": {"Sr 4d": 28, "Ba 5d": 27, "Ga 4p": 21, "Ge 4p": 16, "Ga 4s": 3, "the rest": 4}, "states_at_the_fermi_level_per_eV_per_atom_of_its_element": {"Ba 5d": 0.51, "Sr 4d": 0.27, "Ga 4s": 0.033, "Ga 4p": 0.2, "Ge 4s": 0.002, "Ge 4p": 0.15}}, "ground_state": {"method": "r²SCAN", "program": "our DFT code", "energy_above_hull_meV_per_atom": 3, "magnetic_order": "none"}, "notes_on_the_results": {"notes": ["Within 1.5 eV of the Fermi level the density of states, per eV and atom and averaged over about 0.1 eV, is highest (1.00) at −1.20 eV. It stays above half of that from −2.43 to −0.93 eV, which reaches beyond those 1.5 eV. Within 1.5 eV of the Fermi level it is lowest (0.23) at +0.20 eV."]}, "run_times": {"this_property": ["Our DFT code, r²SCAN single point with density of states, 2 runs (7 atoms, 9×9×9 k-mesh, 16×16×16 k-mesh for the density of states): 39 to 52 s each on 16 vCPUs (AMD EPYC).", "Of these, the runs added for the analysis of the shells (methods run: r²SCAN) used 14 vCPU-minutes.", "Of these, the runs added for the analysis of the Fermi level (methods run: r²SCAN) used 10 vCPU-minutes.", "A calculation may also rest on runs that weren't added for it."]}}